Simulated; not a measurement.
{"formula": "ZnSc2F8", "space_group": "C2/m", "property": "effective masses", "method": {"name": "r²SCAN without spin–orbit coupling or phonons, as the bare bands' conductivity masses, averaged over each edge's carriers at 300 K", "program": "The DFT code and BoltzTraP2 26.3.1", "known_error": "We have no test on bands as narrow as its electrons' and holes', whose masses depend strongly on the functional, and whose real carriers often hop as small polarons."}, "notes": ["A carrier's mass is the harmonic mean over directions.", "The distance to the next band is the least at one k-point, among the states within 0.1 eV of the edge.", "Coordinates of k are in the reciprocal axes of the conventional cell.", "The remaining notes are on the crystal's structure and ground state.", "The gap of a halide in r²SCAN is typically 25 to 35% too narrow, by our tests."], "structure": {"cell": {"a": 8.576, "b": 6.507, "c": 4.941, "beta": 104.93}, "sites": [["Zn", "2a", 0, 0, 0], ["Sc", "4i", 0.3203, 0, 0.5704], ["F", "4i", 0.155, 0, 0.7827], ["F", "4i", 0.435, 0, 0.249], ["F", "8j", 0.1481, 0.1958, 0.2894]], "relaxed_in": "r²SCAN", "starting_structure": "a calculated one from the Alexandria database"}, "values": {"electron_mass_mₑ": 5.7, "electron_masses_by_direction_mₑ": {"along b": 4.6, "at 22° from c": 5.2, "at 4° from [101]": 8.7}, "electron_density_of_states_mass_mₑ": 5.2, "effective_density_of_conduction_states_at_300_K_per_cm3": 2.9e+20, "conduction_bottom_at": "zone-boundary point k = (1, 0, −0.5)", "distance_to_the_next_conduction_band_eV": 0.22, "hole_mass_mₑ": 5.8, "hole_masses_by_direction_mₑ": {"at 25° from [101]": 3.3, "along b": 8.9, "at 6° from [10−1]": 9.8}, "hole_density_of_states_mass_mₑ": 9.2, "effective_density_of_valence_states_at_300_K_per_cm3": 7e+20, "valence_top_at": "zone-boundary point k = (0, 0, 0.5)", "distance_to_the_next_valence_band_eV": 0.37}, "ground_state": {"method": "r²SCAN", "program": "dft", "energy_above_hull_meV_per_atom": 35, "magnetic_order": "none"}, "run_times": {"this_property": ["r²SCAN single point with band energies (11 atoms, 75 k-points, bands at 116 k-points): 13 s on 4 vCPUs (AMD EPYC).", "r²SCAN single point with band energies, 3 runs (11 atoms, 75 k-points): from 8 s (bands at 305 k-points) to 9 s (bands at 320 k-points) on 16 vCPUs (AMD EPYC), summing to 26 s.", "BoltzTraP2, band interpolation and Boltzmann transport (11 atoms, 6 bands, 381 irreducible k-points): 4 s on 4 vCPUs (AMD EPYC).", "Together these used 8.1 vCPU-minutes."]}}